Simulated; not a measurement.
{"formula": "VIr", "space_group": "Cmmm", "property": "magnetic order and moments", "units": {"net spin moment": "μB per formula unit", "spin moment of V": "μB"}, "notes": ["An atom's calculated moment is the spin within a sphere whose radius is about 0.4 of its shortest bond. That isn't what is measured: in an ionic crystal it leaves out part of the ion's spin, a tenth in one test. So no difference from a measured moment is worked out.", "The measured volume is a single paper's, mostly at room temperature, and other papers' can differ from it by 1 or 2%.", "A ground state's magnetic order is among collinear orders.", "A ground state's net spin moment is of the spins alone.", "A ground state's spin moment of V is of the spin within an atomic sphere.", "A hybrid's magnetic order is among a few collinear orders from r²SCAN's search.", "The starting structure is a measured one from the Crystallography Open Database, with 4 atoms in the primitive cell.", "Each ground state has the lowest of a few collinear magnetic orders, which needn't be the real crystal's.", "A method without structure_from relaxed the crystal itself. Its time sums all of its runs on this crystal, with any search of magnetic orders. A method with structure_from starts from that ground state, whose runs its time leaves out, and so does one with relaxed_again_from, which then relaxes the crystal by its own method. Runs on elements and free atoms, which many crystals share, are mostly left out too. Machines differ, so like runs' times can differ severalfold. K-points are counted before symmetry."], "calculated": {"the local density approximation": [{"method": "LDA", "program": "our DFT code", "values": {"magnetic order": "none", "net spin moment": 0.0, "spin moment of V": 0.0}, "volume_above_measured_percent": -4.3, "vCPU_hours": 0.17, "longest_run": "Our DFT code, LDA single point with band energies (4 atoms, 864 k-points, bands at 625 k-points): 15 s on 4 vCPUs (AMD EPYC)"}], "GGAs": [{"method": "AM05", "program": "VASP 6.6.1", "values": {"magnetic order": "none", "net spin moment": 0.0, "spin moment of V": 0.0}, "volume_above_measured_percent": -2.8}, {"method": "BLYP", "program": "our DFT code", "values": {"magnetic order": "none", "net spin moment": 0.0, "spin moment of V": 0.0}, "volume_above_measured_percent": 5.4, "vCPU_hours": 0.17, "longest_run": "Our DFT code, BLYP single point (8 atoms, 300 k-points, spin-polarised, light settings): 15 s on 4 vCPUs (AMD EPYC)"}, {"method": "PBE", "program": "VASP 6.6.1", "values": {"magnetic order": "none", "net spin moment": 0.0, "spin moment of V": 0.0}, "volume_above_measured_percent": 1.0}, {"method": "PBE", "program": "our DFT code", "values": {"magnetic order": "none", "net spin moment": 0.0, "spin moment of V": 0.0}, "volume_above_measured_percent": 1.0, "vCPU_hours": 0.16, "longest_run": "Our DFT code, PBE single point (8 atoms, 288 k-points, spin-polarised, light settings): 19 s on 4 vCPUs (AMD EPYC)"}, {"method": "PBEsol", "program": "our DFT code", "values": {"magnetic order": "none", "net spin moment": 0.0, "spin moment of V": 0.0}, "volume_above_measured_percent": -2.3, "vCPU_hours": 0.14, "longest_run": "Our DFT code, PBEsol relaxation (4 atoms, 686 k-points, 7 steps): 16 s on 4 vCPUs (AMD EPYC)"}, {"method": "PBEsol", "program": "VASP 6.6.1", "values": {"magnetic order": "none", "net spin moment": 0.0, "spin moment of V": 0.0}, "volume_above_measured_percent": -2.3}, {"method": "revPBE", "program": "our DFT code", "values": {"magnetic order": "none", "net spin moment": 0.0, "spin moment of V": 0.0}, "volume_above_measured_percent": 2.2, "vCPU_hours": 0.18, "longest_run": "Our DFT code, revPBE single point (8 atoms, 288 k-points, spin-polarised, light settings): 22 s on 4 vCPUs (AMD EPYC)"}, {"method": "RPBE", "program": "our DFT code", "values": {"magnetic order": "none", "net spin moment": 0.0, "spin moment of V": 0.0}, "volume_above_measured_percent": 2.7, "vCPU_hours": 0.25, "longest_run": "Our DFT code, RPBE relaxation (4 atoms, 3,744 k-points, 6 steps): 22 s on 16 vCPUs (Intel Xeon)"}], "GGAs with dispersion forces": [{"method": "BEEF-vdW", "program": "VASP 6.6.1", "values": {"magnetic order": "none", "net spin moment": 0.0, "spin moment of V": 0.0}, "volume_above_measured_percent": 1.6}, {"method": "optB86b-vdW", "program": "VASP 6.6.1", "values": {"magnetic order": "none", "net spin moment": 0.0, "spin moment of V": 0.0}, "volume_above_measured_percent": -0.7}, {"method": "optB88-vdW", "program": "VASP 6.6.1", "values": {"magnetic order": "none", "net spin moment": 0.0, "spin moment of V": 0.0}, "volume_above_measured_percent": 1.0}, {"method": "PBE+D3", "program": "our DFT code", "values": {"magnetic order": "none", "net spin moment": 0.0, "spin moment of V": 0.0}, "volume_above_measured_percent": -2.0, "vCPU_hours": 0.21, "longest_run": "Our DFT code, PBE+D3 single point (8 atoms, 288 k-points, spin-polarised, light settings): 16 s on 4 vCPUs (AMD EPYC)"}, {"method": "rev-vdW-DF2", "program": "VASP 6.6.1", "values": {"magnetic order": "none", "net spin moment": 0.0, "spin moment of V": 0.0}, "volume_above_measured_percent": -0.5}, {"method": "revPBE+D3", "program": "our DFT code", "values": {"magnetic order": "none", "net spin moment": 0.0, "spin moment of V": 0.0}, "volume_above_measured_percent": -3.6, "vCPU_hours": 0.15, "longest_run": "Our DFT code, revPBE+D3 single point (8 atoms, 288 k-points, spin-polarised, light settings): 19 s on 4 vCPUs (AMD EPYC)"}, {"method": "rVV10", "program": "VASP 6.6.1", "values": {"magnetic order": "none", "net spin moment": 0.0, "spin moment of V": 0.0}, "volume_above_measured_percent": 3.4}, {"method": "vdW-DF-cx", "program": "VASP 6.6.1", "values": {"magnetic order": "none", "net spin moment": 0.0, "spin moment of V": 0.0}, "volume_above_measured_percent": -1.8}, {"method": "vdW-DF2", "program": "VASP 6.6.1", "values": {"magnetic order": "none", "net spin moment": 0.0, "spin moment of V": 0.0}, "volume_above_measured_percent": 8.2}, {"method": "vdW-DF3-opt2", "program": "VASP 6.6.1", "values": {"magnetic order": "none", "net spin moment": 0.0, "spin moment of V": 0.0}, "volume_above_measured_percent": -0.8}], "meta-GGAs": [{"method": "LAK", "program": "VASP 6.6.1", "qualified_as": {"net spin moment": "in its own antiferromagnetic order"}, "values": {"magnetic order": "antiferromagnetic", "net spin moment": 0.0, "spin moment of V": 0.62}, "volume_above_measured_percent": 2.6}, {"method": "MS2", "program": "VASP 6.6.1", "qualified_as": {"net spin moment": "in its own antiferromagnetic order"}, "notes": ["In our tests on magnetic metals, MS2's runs in VASP on one structure settled in states up to 0.17 eV per atom apart."], "values": {"magnetic order": "antiferromagnetic", "net spin moment": 0.0, "spin moment of V": 0.42}, "volume_above_measured_percent": -1.6}, {"method": "OFR2", "program": "VASP 6.6.1", "values": {"magnetic order": "none", "net spin moment": 0.0, "spin moment of V": 0.0}, "volume_above_measured_percent": -1.7}, {"method": "revTPSS", "program": "VASP 6.6.1", "values": {"magnetic order": "none", "net spin moment": 0.0, "spin moment of V": 0.0}, "volume_above_measured_percent": -2.0}, {"method": "r²SCAN", "program": "our DFT code", "qualified_as": {"magnetic order": "undecided", "net spin moment": "in its own antiferromagnetic order"}, "notes": ["In our tests r²SCAN made most magnetic metals' net moments too large, a few by over half. A weak moment can be several times too large, and even a large one may not be real."], "values": {"magnetic order": "antiferromagnetic", "net spin moment": 0.0, "spin moment of V": 0.28}, "volume_above_measured_percent": -0.6, "vCPU_hours": 1.5, "longest_run": "Our DFT code, r²SCAN relaxation (8 atoms, 2,016 k-points, spin-polarised, 7 steps): 1.8 min on 16 vCPUs (Intel Xeon)"}, {"method": "r²SCAN", "program": "VASP 6.6.1", "qualified_as": {"magnetic order": "undecided", "net spin moment": "in its own antiferromagnetic order"}, "notes": ["In our tests r²SCAN made most magnetic metals' net moments too large, a few by over half. A weak moment can be several times too large, and even a large one may not be real."], "values": {"magnetic order": "antiferromagnetic", "net spin moment": 0.0, "spin moment of V": 0.31}, "volume_above_measured_percent": -0.6}, {"method": "r²SCAN", "program": "ABINIT 10.8.3", "qualified_as": {"magnetic order": "undecided", "net spin moment": "in its own antiferromagnetic order"}, "notes": ["In our tests r²SCAN made most magnetic metals' net moments too large, a few by over half. A weak moment can be several times too large, and even a large one may not be real."], "values": {"magnetic order": "antiferromagnetic", "net spin moment": 0.0, "spin moment of V": 0.3}, "volume_above_measured_percent": -0.2}, {"method": "r²SCAN+D3", "program": "our DFT code", "values": {"magnetic order": "none", "net spin moment": 0.0, "spin moment of V": 0.0}, "volume_above_measured_percent": -2.1, "vCPU_hours": 0.28, "longest_run": "Our DFT code, r²SCAN+D3 single point (8 atoms, 288 k-points, spin-polarised, light settings): 33 s on 4 vCPUs (AMD EPYC)"}, {"method": "r²SCAN+D4", "program": "our DFT code", "values": {"magnetic order": "none", "net spin moment": 0.0, "spin moment of V": 0.0}, "volume_above_measured_percent": -1.5, "vCPU_hours": 0.24, "longest_run": "Our DFT code, r²SCAN+D4 single point (8 atoms, 288 k-points, spin-polarised, light settings): 39 s on 4 vCPUs (AMD EPYC)"}, {"method": "r²SCAN+rVV10", "program": "our DFT code", "values": {"magnetic order": "none", "net spin moment": 0.0, "spin moment of V": 0.0}, "volume_above_measured_percent": -1.5, "vCPU_hours": 0.3, "longest_run": "Our DFT code, r²SCAN+rVV10 single point (4 atoms, 576 k-points, spin-polarised, light settings): 27 s on 4 vCPUs (AMD EPYC)"}, {"method": "r²SCAN-L", "program": "VASP 6.6.1", "values": {"magnetic order": "none", "net spin moment": 0.0, "spin moment of V": 0.0}, "volume_above_measured_percent": 0.7}, {"method": "SCAN", "program": "VASP 6.6.1", "values": {"magnetic order": "none", "net spin moment": 0.0, "spin moment of V": 0.0}, "volume_above_measured_percent": -2.5}], "hybrid functionals": [{"method": "B3LYP", "program": "our DFT code", "qualified_as": {"magnetic order": "undecided", "net spin moment": "in its own antiferromagnetic order"}, "values": {"magnetic order": "antiferromagnetic", "net spin moment": 0.0, "spin moment of V": 0.74}, "volume_above_measured_percent": 2.9, "vCPU_hours": 19, "longest_run": "Our DFT code, B3LYP relaxation (8 atoms, 216 k-points, spin-polarised, 8 steps): 43 min on 16 vCPUs (Intel Xeon)"}, {"method": "HSE06", "program": "our DFT code", "qualified_as": {"magnetic order": "undecided", "net spin moment": "in its own antiferromagnetic order"}, "values": {"magnetic order": "antiferromagnetic", "net spin moment": 0.0, "spin moment of V": 0.81}, "volume_above_measured_percent": -0.7, "vCPU_hours": 17, "longest_run": "Our DFT code, HSE06 relaxation (8 atoms, 216 k-points, spin-polarised, 6 steps): 37 min on 16 vCPUs (Intel Xeon)"}, {"method": "HSE06+D3", "program": "our DFT code", "values": {"magnetic order": "none", "net spin moment": 0.0, "spin moment of V": 0.0}, "volume_above_measured_percent": -5.5, "vCPU_hours": 2.8, "longest_run": "Our DFT code, HSE06+D3 single point (4 atoms, 432 k-points, spin-polarised): 4.5 min on 16 vCPUs (Intel Xeon)"}, {"method": "HSEsol", "program": "our DFT code", "qualified_as": {"magnetic order": "undecided", "net spin moment": "in its own antiferromagnetic order"}, "values": {"magnetic order": "antiferromagnetic", "net spin moment": 0.0, "spin moment of V": 0.71}, "volume_above_measured_percent": -2.9, "vCPU_hours": 16, "longest_run": "Our DFT code, HSEsol single point (8 atoms, 216 k-points, spin-polarised): 29 min on 16 vCPUs (Intel Xeon)"}, {"method": "PBE0", "program": "our DFT code", "qualified_as": {"magnetic order": "undecided", "net spin moment": "in its own antiferromagnetic order"}, "values": {"magnetic order": "antiferromagnetic", "net spin moment": 0.0, "spin moment of V": 0.8}, "volume_above_measured_percent": -0.7, "vCPU_hours": 12, "longest_run": "Our DFT code, PBE0 relaxation (8 atoms, 216 k-points, spin-polarised, 6 steps): 23 min on 16 vCPUs (AMD EPYC)"}, {"method": "r²SCAN0", "program": "our DFT code", "qualified_as": {"magnetic order": "undecided", "net spin moment": "in its own antiferromagnetic order"}, "values": {"magnetic order": "antiferromagnetic", "net spin moment": 0.0, "spin moment of V": 0.96}, "volume_above_measured_percent": -0.8, "vCPU_hours": 13, "longest_run": "Our DFT code, r²SCAN0 relaxation (8 atoms, 216 k-points, spin-polarised, 8 steps): 25 min on 16 vCPUs (AMD EPYC)"}, {"method": "r²SCANh", "program": "our DFT code", "qualified_as": {"magnetic order": "undecided", "net spin moment": "in its own antiferromagnetic order"}, "values": {"magnetic order": "antiferromagnetic", "net spin moment": 0.0, "spin moment of V": 0.72}, "volume_above_measured_percent": -0.7, "vCPU_hours": 9.1, "longest_run": "Our DFT code, r²SCANh relaxation (8 atoms, 216 k-points, spin-polarised, 7 steps): 14 min on 16 vCPUs (AMD EPYC)"}]}, "without_a_value": [{"methods": ["PBE+U in our DFT code"], "why": "Our set-up doesn't run it: PBE+U's Hubbard U and elements' energies were fitted to oxides, and don't hold in an alloy."}]}